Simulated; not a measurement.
{"material": "amorphous Ge₅₀As₁₂Te₃₈", "nominal_atomic_percent": {"As": 12.0, "Ge": 50.0, "Te": 38.0}, "how_its_cells_were_made": "A learned potential (a NEP) cooled 6 melts of about 100 atoms (starting temperature 1200 K) at 0.7 K/ps, under 0.3 GPa, and another, PET-MAD, annealed them. VASP, in r²SCAN+rVV10 without spin, then relaxed each glass's atoms and volume at 0 K. The melts were cooled under a load, which was chosen to bring six trial glasses near their measured densities. So fast a quench leaves more disorder than a real glass has, and the composition may really crystallise or unmix.", "cells": 6, "density": {"method": "The volume that VASP's r²SCAN+rVV10 gave after the learned potential's quench.", "known_error": "It was about 4% under the measured density in 32 chalcogenide glasses and films.", "g_per_cm3": 5.39}, "thermal_conductivity": {"method": "Calculated by the harmonic theory of Allen and Feldman, in r²SCAN+rVV10 without spin, by our plane-wave PAW DFT code. That relaxed each cell's atoms again at its volume, to 0.003 eV/Å, and found its force constants by perturbation theory, at 300 eV and Γ. They were interpolated to 4×4×4 wavevectors. The long-ranged forces of the Born charges are left out in every cell, where the filled and empty levels at that k-point, which may be a defect's, lie within 0.5 eV, and the levels there are smeared by 0.05 eV. A mode's diffusivity sums its couplings to the others by the heat flux, and we gave that sum's delta function a Gaussian's standard deviation of 0.37 to 0.39 meV, which is four spacings of the lower half of the modes. The modes have Bose–Einstein statistics, and the structure is frozen at every temperature. Anharmonicity, the long free paths of sound waves, any electrons' heat and a film's interfaces are left out.", "known_error": "It usually reads low, and it failed its check on changes. For about 35 chalcogenide glasses and films at room temperature, it gave a median of about 0.75 of the measured value, and 0.6 to 1.15 for eight in ten. Most bulk selenides read about 0.7, as did Ge₂Sb₂Te₅, the best-measured film, while one laboratory's films and two Te-rich glasses mostly read high. It followed the changes among bulk Ge–Ga–Se glasses, but among like tellurides it did worse than assuming none. Other temperatures are unchecked, and many such glasses soften or crystallise below 600 K.", "numerical_tests": "In tests on about ten chalcogenide cells, another k-point moved the value at 300 K by up to 4%, and the recommended 500 eV by about 1% at most. Leaving out the Born charges' forces lowered it by 2 to 6%. VASP's force constants, with our own sum, gave 7% more in one cell. Twice the atoms moved GeSe₂'s by −1 ± 3%.", "at_300_k_w_per_m_k": 0.179, "its_standard_error_over_the_cells": 0.005, "by_cell_at_300_k_w_per_m_k": {"1": 0.163, "2": 0.173, "3": 0.174, "4": 0.175, "5": 0.193, "6": 0.197}, "thermal_diffusivity_at_300_k_mm2_per_s": 0.13, "by_temperature_w_per_m_k": {"100 K": 0.163, "150 K": 0.172, "200 K": 0.176, "250 K": 0.178, "300 K": 0.179, "400 K": 0.18, "500 K": 0.181, "600 K": 0.181}}, "minimum_thermal_conductivity": {"method": "Cahill and Pohl's formula, for comparison, with the speeds of sound from Voigt's averages of VASP's r²SCAN+rVV10 elastic constants. For those a learned potential proposed how the ions follow a strain.", "known_error": "It reads high. For about 35 chalcogenides, the value at 300 K was a median 1.3 times the measured one, and 1.1 to 2.1 for eight in ten. Such cells' Young's moduli average about 14% under the measured ones, so the speeds are probably a little low.", "longitudinal_and_transverse_speeds_km_per_s": [2.89, 1.61], "at_300_k_w_per_m_k": 0.35, "at_high_temperature_w_per_m_k": 0.36}, "thermodynamics": {"method": "Our harmonic sums over the same r²SCAN+rVV10 modes of our DFT code, at constant volume.", "known_error": "They weren't checked against measurements. They leave out anharmonicity, expansion, the glass transition and the configurational entropy.", "heat_capacity_j_per_g_k": {"100 K": 0.196, "150 K": 0.229, "200 K": 0.243, "250 K": 0.251, "300 K": 0.255, "400 K": 0.26, "500 K": 0.262, "600 K": 0.263}, "vibrational_entropy_at_300_k_j_per_k_and_mole_of_atoms": 42.5, "zero_point_energy_mev_per_atom": 23.9}, "vibrations": {"method": "Our sums over the same harmonic r²SCAN+rVV10 modes and Allen–Feldman diffusivities of our DFT code, with the cells pooled. A participation ratio is 1 where all atoms share a mode's energy equally.", "known_error": "They weren't checked against measurements. In four cells of various glasses, VASP's wavenumbers agreed within about 5 cm⁻¹ (root mean square). So small a cell describes the lowest band poorly, and overstates a localised mode's participation ratio.", "columns": ["per cent of the modes", "their mean diffusivity in mm²/s", "per cent of the conductivity at 300 K", "their mean participation ratio at Γ"], "by_wavenumber_per_cm": {"0 to 20": [1.3, 0.735, 7.5, 0.24], "20 to 40": [7.8, 0.332, 20.6, 0.37], "40 to 60": [12.8, 0.239, 24.3, 0.43], "60 to 80": [13.5, 0.187, 20.0, 0.48], "80 to 100": [10.3, 0.128, 10.4, 0.44], "100 to 120": [5.3, 0.085, 3.5, 0.31], "120 to 140": [6.0, 0.066, 3.1, 0.24], "140 to 160": [7.2, 0.058, 3.3, 0.24], "160 to 180": [7.2, 0.044, 2.4, 0.2], "180 to 200": [6.4, 0.031, 1.5, 0.17], "200 to 220": [7.4, 0.029, 1.6, 0.15], "220 to 240": [6.1, 0.024, 1.1, 0.14], "240 to 260": [5.2, 0.019, 0.7, 0.11], "260 to 280": [2.8, 0.008, 0.2, 0.07], "280 to 300": [0.7, 0.002, 0.0, 0.04], "300 to 320": [0.1, 0.0, 0.0, 0.03]}}, "run_times": ["r²SCAN+rVV10 relaxation, perturbation theory and Allen–Feldman sums in our DFT code, 6 runs (100 atoms): 809 to 1,165 s each on 16 vCPUs (AMD EPYC)."]}